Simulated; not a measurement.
{"material": "amorphous As₄₄Ga₂₀Se₃₆", "nominal_atomic_percent": {"As": 44.0, "Ga": 20.0, "Se": 36.0}, "how_its_cells_were_made": "A learned potential (a NEP) cooled 6 melts of about 100 atoms (starting temperature 1200 K) at 0.7 K/ps, under 0.3 GPa, and another, PET-MAD, annealed them. VASP, in r²SCAN+rVV10 without spin, then relaxed each glass's atoms and volume at 0 K. The melts were cooled under a load, which was chosen to bring six trial glasses near their measured densities. So fast a quench leaves more disorder than a real glass has, and the composition may really crystallise or unmix.", "cell": "Number 5 of 6. One cell's values scatter about the glass's.", "atoms_in_the_cell": {"As": 44, "Ga": 20, "Se": 36}, "structure": {"method": "A learned potential's quench, last relaxed in r²SCAN+rVV10 by our DFT code.", "cubic_cell_side_angstrom": 13.799, "positions_angstrom": {"As": [[0.94, 9.98, 12.24], [9.22, 2.78, 4.92], [0.17, 11.72, 10.65], [4.79, 10.97, 3.62], [9.78, 6.7, 6.39], [6.8, 2.58, 4.93], [8.78, 8.1, 10.16], [6.28, 7.8, 10.34], [13.65, 13.11, 5.44], [9.87, 1.4, 2.97], [0.06, 1.3, 6.89], [2.38, 4.19, 1.51], [4.14, 5.19, 4.6], [0.82, 0.11, 11.69], [1.36, 3.42, 13.19], [9.59, 5.75, 13.29], [8.02, 4.75, 11.66], [8.18, 2.27, 11.31], [9.94, 1.66, 12.92], [2.35, 13.01, 13.44], [3.35, 5.97, 0.09], [11.88, 2.77, 11.93], [11.68, 5.19, 12.03], [12.34, 3.63, 1.81], [12.15, 1.97, 3.68], [1.16, 7.22, 0.47], [2.56, 0.15, 9.98], [3.2, 11.03, 12.24], [8.79, 8.09, 12.67], [5.96, 5.75, 2.86], [11.57, 12.37, 6.59], [2.56, 11.51, 9.87], [2.66, 7.07, 3.76], [7.66, 7.27, 5.22], [7.19, 10.97, 6.9], [0.36, 5.63, 12.53], [11.23, 5.97, 4.55], [13.42, 13.71, 3.08], [9.22, 4.87, 3.55], [13.21, 2.08, 0.1], [0.79, 5.84, 2.54], [4.32, 7.34, 1.87], [6.58, 8.58, 7.18], [9.87, 3.45, 1.56]], "Ga": [[3.8, 3.93, 8.58], [4.67, 1.12, 10.75], [9.03, 10.31, 5.47], [12.5, 10.12, 6.15], [3.26, 2.88, 4.94], [10.99, 8.02, 3.24], [9.83, 11.77, 12.7], [4.82, 13.26, 4.57], [1.73, 11.36, 5.66], [11.4, 5.7, 9.56], [3.03, 7.44, 7.47], [0.95, 6.33, 10.07], [6.92, 11.77, 10.17], [2.3, 0.62, 7.59], [6.11, 2.07, 2.64], [11.67, 11.94, 2.96], [11.54, 2.23, 9.33], [11.8, 9.78, 0.16], [5.99, 12.84, 0.3], [0.49, 4.6, 6.93]], "Se": [[4.42, 8.95, 6.18], [10.04, 12.43, 4.72], [5.02, 10.89, 1.24], [7.42, 0.41, 1.52], [0.12, 10.82, 0.54], [11.65, 7.55, 1.01], [4.14, 2.11, 7.07], [12.81, 7.57, 9.42], [11.9, 4.11, 7.76], [0.92, 3.3, 4.89], [8.56, 8.85, 3.56], [10.08, 11.17, 1.3], [3.53, 12.57, 6.62], [6.37, 7.73, 12.76], [11.09, 10.0, 11.67], [5.85, 4.01, 1.2], [0.73, 10.03, 7.35], [10.51, 8.95, 6.98], [12.87, 0.35, 8.91], [10.91, 13.6, 11.74], [4.73, 5.62, 7.02], [4.85, 3.54, 10.65], [2.38, 10.66, 3.49], [9.17, 2.15, 9.15], [8.9, 5.66, 9.55], [6.86, 0.26, 5.56], [8.76, 11.28, 8.7], [7.44, 11.49, 12.53], [0.99, 6.82, 6.29], [6.21, 0.05, 9.35], [1.41, 4.03, 9.11], [5.37, 9.96, 9.8], [4.34, 0.66, 13.16], [3.77, 1.24, 3.23], [2.88, 7.63, 9.86], [12.68, 9.76, 3.74]]}}, "density": {"method": "The volume that VASP's r²SCAN+rVV10 gave after the learned potential's quench.", "known_error": "It was about 4% under the measured density in 32 chalcogenide glasses and films.", "g_per_cm3": 4.76}, "thermal_conductivity": {"method": "Calculated by the harmonic theory of Allen and Feldman, in r²SCAN+rVV10 without spin, by our plane-wave PAW DFT code. That relaxed the cell's atoms again at its volume, to 0.003 eV/Å, and found its force constants by perturbation theory, at 420 eV and Γ. They were interpolated to 4×4×4 wavevectors, with the long-ranged forces of the Born charges. A mode's diffusivity sums its couplings to the others by the heat flux, and we gave that sum's delta function a Gaussian's standard deviation of 0.5 meV, which is four spacings of the lower half of the modes. The modes have Bose–Einstein statistics, and the structure is frozen at every temperature. Anharmonicity, the long free paths of sound waves, any electrons' heat and a film's interfaces are left out.", "known_error": "It usually reads low, and it failed its check on changes. For about 35 chalcogenide glasses and films at room temperature, it gave a median of about 0.75 of the measured value, and 0.6 to 1.15 for eight in ten. Most bulk selenides read about 0.7, as did Ge₂Sb₂Te₅, the best-measured film, while one laboratory's films and two Te-rich glasses mostly read high. It followed the changes among bulk Ge–Ga–Se glasses, but among like tellurides it did worse than assuming none. Other temperatures are unchecked, and many such glasses soften or crystallise below 600 K.", "at_300_k_w_per_m_k": 0.172, "along_x_y_and_z_at_300_k_w_per_m_k": [0.17, 0.17, 0.177], "by_temperature_w_per_m_k": {"100 K": 0.15, "150 K": 0.162, "200 K": 0.168, "250 K": 0.171, "300 K": 0.172, "400 K": 0.174, "500 K": 0.175, "600 K": 0.175}}, "dielectric_response": {"method": "Perturbation theory in r²SCAN+rVV10 by our DFT code, on one shifted k-point, with the ions' part from the harmonic modes at Γ. One soft mode can dominate that part in a cell.", "known_error": "These weren't checked against measurements, and defect levels in a quenched cell's gap can inflate them. In 99 chalcogenide cells the electronic constant was a median 6% above that of a method in VASP, and the static one 9%. In this cell, the program warned that the k-points may be too few for this response.", "electronic_dielectric_constant": 10.0, "static_dielectric_constant": 13.7, "mean_born_charges_e": {"As": 0.31, "Ga": 2.48, "Se": -1.76}}, "run_times": ["r²SCAN+rVV10 relaxation, perturbation theory with a field and Allen–Feldman sums in our DFT code (100 atoms): 3,446 s on 16 vCPUs (AMD EPYC)."]}